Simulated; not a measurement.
{"formula": "NaCaB5O6(OH)6·5H2O", "space_group": "P-1", "property": "relaxed structure and ground state", "method": {"name": "rVV10", "program": "VASP 6.6.1", "in_general": "The crystal is relaxed with density functional theory in VASP, a plane-wave PAW code, using rVV10, a nonlocal van der Waals functional, with spin. DFT starts from a learned potential's guess (PET-MAD or PET-OMat) where that lies near the starting structure, and from the starting structure too where the guess goes far. A few collinear magnetic orders are tried wherever a moment survives, and the relaxation keeps the starting symmetry unless such an order lowers it. All this is at 0 K, for perfectly ordered crystals, without zero-point energy, spin–orbit coupling or a Hubbard U. VASP gives the energies, forces and stresses, and our own optimiser moves the atoms and the cell, with the stress corrected for the finite cutoff."}, "values": {"volume_Å3_per_atom": 8.43, "density_g_per_cm3": 2.0, "formation_energy_eV_per_atom": -1.708, "band_gap_eV": 4.86, "least_direct_gap_eV": 4.93, "magnetic_order": "none"}, "structure": {"cell": {"a": 6.628, "b": 8.711, "c": 12.801, "alpha": 105.26, "beta": 90.68, "gamma": 108.14}, "sites": [["Na", "2i", 0.2468, 0.4755, 0.0004], ["Ca", "2i", 0.2978, 0.1443, 0.5262], ["H", "2i", 0.0338, 0.7861, 0.5551], ["H", "2i", 0.0934, 0.5858, 0.8424], ["H", "2i", 0.0675, 0.0862, 0.7093], ["H", "2i", 0.0941, 0.0977, 0.9191], ["H", "2i", 0.1261, 0.1467, 0.1072], ["H", "2i", 0.1187, 0.4045, 0.328], ["H", "2i", 0.1351, 0.8249, 0.8188], ["H", "2i", 0.1763, 0.4357, 0.6314], ["H", "2i", 0.2985, 0.0768, 0.7302], ["H", "2i", 0.3346, 0.1861, 0.9712], ["H", "2i", 0.2916, 0.5819, 0.4936], ["H", "2i", 0.3247, 0.8037, 0.0906], ["H", "2i", 0.3324, 0.7999, 0.9638], ["H", "2i", 0.4234, 0.5354, 0.6455], ["H", "2i", 0.3931, 0.3604, 0.8024], ["H", "2i", 0.4913, 0.4448, 0.1803], ["B", "2i", 0.1037, 0.6461, 0.2273], ["B", "2i", 0.2237, 0.7623, 0.4283], ["B", "2i", 0.208, 0.1885, 0.275], ["B", "2i", 0.3324, 0.9465, 0.2992], ["B", "2i", 0.4295, 0.8246, 0.7703], ["O", "2i", 0.0024, 0.4861, 0.8635], ["O", "2i", 0.0616, 0.1108, 0.1702], ["O", "2i", 0.0762, 0.8396, 0.4957], ["O", "2i", 0.0943, 0.6225, 0.33], ["O", "2i", 0.1396, 0.3132, 0.3532], ["O", "2i", 0.1865, 0.1892, 0.9804], ["O", "2i", 0.2114, 0.7956, 0.2083], ["O", "2i", 0.2059, 0.0607, 0.3304], ["O", "2i", 0.2215, 0.1502, 0.7122], ["O", "2i", 0.2454, 0.7646, 0.8188], ["O", "2i", 0.3111, 0.437, 0.5987], ["O", "2i", 0.3464, 0.6997, 0.4932], ["O", "2i", 0.3823, 0.8961, 0.3942], ["O", "2i", 0.3957, 0.7737, 0.0238], ["O", "2i", 0.4308, 0.2663, 0.2436], ["O", "2i", 0.4657, 0.9708, 0.7424], ["O", "2i", 0.4837, 0.4647, 0.8558]], "relaxed_in": "rVV10", "starting_structure": "a measured one from the Crystallography Open Database", "before_relaxation": {"space_group": "P-1", "cell": {"a": 6.678, "b": 8.816, "c": 12.87, "alpha": 104.98, "beta": 90.36, "gamma": 109.05}, "sites": [["Na", "2i", 0.2438, 0.4774, 0.0015], ["Ca", "2i", 0.3042, 0.1422, 0.5256], ["H", "2i", 0.025, 0.807, 0.545], ["H", "2i", 0.078, 0.555, 0.842], ["H", "2i", 0.088, 0.092, 0.718], ["H", "2i", 0.113, 0.12, 0.931], ["H", "2i", 0.122, 0.134, 0.127], ["H", "2i", 0.128, 0.379, 0.331], ["H", "2i", 0.147, 0.811, 0.813], ["H", "2i", 0.229, 0.439, 0.627], ["H", "2i", 0.285, 0.086, 0.73], ["H", "2i", 0.294, 0.192, 0.973], ["H", "2i", 0.302, 0.603, 0.478], ["H", "2i", 0.336, 0.798, 0.078], ["H", "2i", 0.338, 0.809, 0.979], ["H", "2i", 0.418, 0.513, 0.634], ["H", "2i", 0.421, 0.392, 0.816], ["H", "2i", 0.487, 0.445, 0.165], ["B", "2i", 0.1005, 0.6536, 0.23], ["B", "2i", 0.2166, 0.7656, 0.4263], ["B", "2i", 0.2179, 0.1891, 0.276], ["B", "2i", 0.3315, 0.9494, 0.2998], ["B", "2i", 0.4276, 0.8263, 0.7697], ["O", "2i", 0.0025, 0.4776, 0.8597], ["O", "2i", 0.0631, 0.1132, 0.1772], ["O", "2i", 0.0735, 0.842, 0.4932], ["O", "2i", 0.0888, 0.6299, 0.3308], ["O", "2i", 0.1639, 0.3183, 0.3531], ["O", "2i", 0.185, 0.1925, 0.9794], ["O", "2i", 0.2071, 0.8015, 0.211], ["O", "2i", 0.216, 0.065, 0.3323], ["O", "2i", 0.224, 0.1462, 0.7106], ["O", "2i", 0.2405, 0.7617, 0.813], ["O", "2i", 0.3302, 0.4293, 0.6021], ["O", "2i", 0.3317, 0.7008, 0.4915], ["O", "2i", 0.3792, 0.8976, 0.3934], ["O", "2i", 0.3893, 0.7748, 0.0235], ["O", "2i", 0.4333, 0.2591, 0.2398], ["O", "2i", 0.4664, 0.9711, 0.7424], ["O", "2i", 0.487, 0.4707, 0.8586]]}}, "measured": ["Measured at an unlisted temperature: a = 6.678 Å, b = 8.816 Å, c = 12.870 Å, α = 104.98°, β = 90.36° and γ = 109.05° (Ghose et al., American Mineralogist 63, 160, 1978; COD 9000600). The relaxed volume is 2.1% smaller. In the measured cell, the relaxed fractional coordinates put every atom but H within 0.18 Å of its measured place, and every H within 0.35 Å. A measured place of H is often rough, above all where it was found with X-rays, which hardly see H and put it too near the atom that it is bonded to."], "notes_on_the_results": {"notes": ["Relaxed NaCaB₅O₆(OH)₆·5H₂O: space group P-1, 80 atoms in the primitive cell, 8.43 Å³ per atom, 2.00 g/cm³", "Neighbours: Na has 6 O at 2.34 to 2.45 Å [NaO₆ octahedron, angles 82 to 106°]. Ca has 8 O at 2.38 to 2.59 Å [1 more O at 3.28 Å]. H1, H3, H4, H5, H6, H8, H13, H14, H15 and H16 have 1 O at 0.98 to 0.99 Å, and face 1 O at 1.78 to 1.95 Å (O–H···O 154 to 177°). H2, H7, H9, H10 and H12 have 1 O at 1.00 to 1.02 Å, and face 1 O at 1.57 to 1.71 Å (O–H···O 161 to 175°). H11 has 1 O at 0.98 Å, and faces 1 O at 2.10 Å (O–H···O 138°). B1 and B5 have 3 O at 1.36 to 1.39 Å. B2, B3 and B4 have 4 O at 1.46 to 1.53 Å. O1 has 1 H at 1.00 Å, 1 B at 1.39 Å and 2 Na at 2.41 and 2.45 Å. O2, O5 and O10 have 1 H at 0.98 to 1.02 Å and 1 B at 1.39 to 1.51 Å. O3 has 1 H at 0.99 Å, 1 B at 1.51 Å and 2 Ca at 2.52 and 2.54 Å. O4, O7, O15 and O16 have 2 B at 1.36 to 1.53 Å (119 to 123° apart). O6 and O14 have 2 H at 0.98 to 1.00 Å (106 to 110° apart) and 1 Na at 2.34 to 2.41 Å. O8 has 2 B at 1.47 Å (123° apart) and 1 Ca at 2.43 Å. O9 and O11 have 2 H at 0.98 to 1.00 Å (105 to 106° apart) and 1 Ca at 2.43 to 2.45 Å. O12 has 1 H at 0.98 Å, 1 B at 1.47 Å and 1 Ca at 2.38 Å. O13 has 2 B at 1.46 and 1.47 Å (121° apart) and 2 Ca at 2.50 and 2.59 Å. O17 has 2 H at 0.99 Å (106° apart) and 2 Na at 2.39 and 2.44 Å (Na–O–Na 85°). The shortest Na–Na distance is 3.25 Å and Ca–Ca 3.90 Å.", "The strongest bonds, judged by their lengths, form layers, and the shortest contact between those is H–O at 1.68 Å. Between atoms other than H it is O–O at 2.67 Å.", "DFT ends in this structure both from the starting structure and from a learned potential's guess.", "Formation energy: −1.708 eV per atom, from bcc Na (space group Im-3m), fcc Ca (space group Fm-3m), H₂ molecules, α-rhombohedral B (space group R-3m) and O₂ molecules.", "Magnetism: no moments survive from a start with parallel spins.", "Band gap (rVV10): 4.86 eV, indirect, from the zone-boundary point k = (0, 0.5, −0.5) to Γ. The least direct gap is 4.93 eV, at Γ. Here k is in the reciprocal axes of the conventional cell."]}, "run_times": {"this_calculation": ["The learned potential PET-MAD, first guess at the structure, which DFT may not use (80 atoms): 41 s on 4 vCPUs (AMD EPYC).", "VASP, rVV10 single point, 2 runs (80 atoms, 8 k-points, spin-polarised, light settings): 6.3 to 9.7 min each on 32 vCPUs.", "The learned potential PET-OMat, finite-difference Hessian to precondition DFT's relaxation, 4 runs (80 atoms): 41 to 62 s each on 4 vCPUs, summing to 3.4 min.", "VASP, rVV10 relaxation, 3 runs (80 atoms): from 16 min (6 k-points, 5 steps) to 79 min (40 k-points, 3 steps) on 32 vCPUs, summing to 2.4 h.", "VASP, rVV10 relaxation, unconverged (80 atoms, 6 k-points, 26 steps): 74 min on 32 vCPUs (AMD EPYC).", "VASP, rVV10 single point with band energies (80 atoms, 18 k-points, bands at 130 k-points): 42 min on 32 vCPUs (AMD EPYC).", "Together these used 148 vCPU-hours."]}}